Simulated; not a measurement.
{"formula": "UOSeBr", "space_group": "R3m", "property": "a calculation that gave no result", "of": {"calculation": "an absorption spectrum", "settings": {"gap": "HSE06", "wavelength": 589, "thickness": 500}}, "method": {"name": "an absorption spectrum, for the crystal as relaxed in r²SCAN+rVV10", "program": "dft"}, "notes": ["The remaining notes are on the crystal's structure and ground state.", "A partly filled 5f shell has several states in r²SCAN, and a calculation can end in one that is up to 0.1 eV per atom above the lowest, with another gap and another ranking of the magnetic orders.", "The ground state's moments on uranium are the spins alone, without the orbital moments that spin–orbit coupling brings. The real moments on uranium, and their order, may be quite different, or they may vanish.", "The ground state's two gaps alone don't show whether spin–orbit coupling has inverted the bands.", "With spin–orbit coupling a gap in r²SCAN+rVV10 is usually too narrow, unless the bands are inverted, so it needn't be nearer the real one than the gap without.", "r²SCAN+rVV10 can choose the wrong magnetic order, or give one to a crystal that really has none."], "caution": "The crystal's structure or ground state is in some doubt; see the notes after the results.", "structure": {"cell": {"a": 3.821, "c": 21.134}, "sites": [["U", "3a", 0, 0, 0], ["O", "3a", 0, 0, 0.3243], ["Se", "3a", 0, 0, 0.7529], ["Br", "3a", 0, 0, 0.5633]], "relaxed_in": "r²SCAN+rVV10", "starting_structure": "a calculated one from the Alexandria database"}, "ground_state": {"method": "r²SCAN+rVV10", "program": "dft", "energy_above_hull_meV_per_atom": 100, "magnetic_order": "ferromagnetic", "kind_of_order_is_decided_in_this_method": false}, "notes_on_the_results": {"notes": ["The electrons settled in another state when the spectrum was calculated.", "The remaining notes are on the crystal's structure and ground state.", "The gap depends on the magnetic order: on the k-points of the final runs in r²SCAN+rVV10, an order with opposed spins at +1.9 meV per U has a gap about 0.3 eV wider than the given order's.", "In r²SCAN+rVV10, a gap as narrow as this crystal's is often half the real one, or less."]}, "run_times": {"this_calculation": ["r²SCAN+rVV10 single point with independent-particle optics (4 atoms, 500 k-points, 1 k-point for the optics, 19 empty bands, spin-polarised): 9.3 min on 4 vCPUs (Intel Xeon)."]}}